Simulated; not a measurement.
{"formula": "Y2CuSe", "space_group": "Cmcm", "property": "electric field gradients and quadrupole couplings", "method": {"name": "r²SCAN", "program": "dft", "known_error": "In our tests on 74 crystals, 83 quadrupole couplings of various elements lay typically 10% from the measured ones, and within 25% four times in five, though small ones can be far off."}, "notes": ["The gradients are for atoms at rest. Vzz is the tensor's principal value of largest size. A coupling is the size of eQVzz/h, for the isotope's tabulated quadrupole moment Q (Stone, IAEA, INDC(NDS)-0833, 2021). A site's number counts its element's sites in the structure's order."], "caution": "Some of these results are doubtful; see the notes after them.", "values": {"sites": {"Y1": {"Vzz_1e21_V_per_m2": -1.17, "asymmetry": 0.85}, "Y2": {"Vzz_1e21_V_per_m2": -2.03, "asymmetry": 0.08}, "Cu": {"Vzz_1e21_V_per_m2": -4.84, "asymmetry": 0.52, "Vzz_axis": "along b", "isotope": "63Cu", "quadrupole_coupling_size_MHz": 25.7, "highest_NQR_line_MHz": 13.4}, "Se": {"Vzz_1e21_V_per_m2": 1.05, "asymmetry": 0.26}}}, "structure": {"cell": {"a": 3.974, "b": 22.745, "c": 4.076}, "sites": [["Y", "4c", 0, 0.0657, 0.25], ["Y", "4c", 0, 0.3208, 0.25], ["Cu", "4c", 0, 0.4627, 0.25], ["Se", "4c", 0, 0.1932, 0.25]], "relaxed_in": "r²SCAN", "starting_structure": "a calculated one from the Alexandria database"}, "ground_state": {"method": "r²SCAN", "program": "dft", "energy_above_hull_meV_per_atom": 13, "magnetic_order": "none"}, "notes_on_the_results": {"notes": ["By Löwdin's projections, Cu's d orbitals hold 9.70 electrons, and dxy + dx²−y² − (dxz + dyz)/2 − dz² is 0.00, with z along the axis of Vzz. These counts move charge from anions to cations, so they compare only between sites with like neighbours, and to about 0.03 electron. A positive imbalance makes Vzz more positive, but uneven p orbitals, which aren't counted, often outweigh it.", "At Y1, Y2 and Se, a coarser mesh of k-points may change the gradient by up to a quarter, or by 0.04 × 10²¹ V/m² where it is small.", "Where the asymmetry is near 1, Vzz's sign and axis say little."]}, "run_times": {"this_property": ["r²SCAN single point with electric field gradients, 2 runs (8 atoms): 18 s (1,404 k-points) and 23 s (2,520 k-points) on 16 vCPUs (AMD EPYC).", "r²SCAN single point (8 atoms, 560 k-points): 33 s on 4 vCPUs (AMD EPYC).", "Together these used 13 vCPU-minutes."]}}